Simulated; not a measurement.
{"formula": "MgMoRu2", "space_group": "P4/mmm", "property": "optical response and colour of a metal", "method": {"name": "r²SCAN", "program": "dft", "known_error": "In our tests on 21 metals, its reflectance near 633 nm missed the measured one by 4 percentage points in the median, but by 19 to 28 in copper, TiN and AuAl₂, and in an earlier test by 38 in VN."}, "notes": ["The spectrum is that of independent particles, without local fields or spin–orbit coupling. The free electrons' damping isn't calculated, but taken as 0.1 eV. The transitions between bands are smeared by 0.1 eV, and their lifetimes, which would smooth peaks and dips, are left out.", "A reflectance is a flat surface's at normal incidence, and the colour is that of its mirror reflection in daylight. They and ε are means over polarisations. The film is free-standing and has that mean ε, and the sunlight is AM1.5G. The sphere is far smaller than the wavelength, and a value for a range is a mean over photon energy. The dip is the lowest clear local minimum from 390 to 750 nm, and its place is only rough.", "The lowest plasmon is taken as the first energy at which ε₁ rises through zero with an ε₂ under 2, or under 5 if that zero is sharp. The strongest peak of energy loss can lie far higher. Over 8 eV ε₁ often grazes zero, so the plasmon can be many eV wide, and another zero could have counted. Its energy hasn't been tested against measurement."], "structure": {"cell": {"a": 3.074, "c": 6.27}, "sites": [["Mg", "1a", 0, 0, 0], ["Mo", "1b", 0, 0, 0.5], ["Ru", "2h", 0.5, 0.5, 0.2644]], "relaxed_in": "r²SCAN", "starting_structure": "a calculated one from the Alexandria database"}, "values": {"unscreened_plasma_energy_of_free_electrons_eV": 4.37, "least_unscreened_plasma_energy_over_polarisations_eV": 2.76, "polarisation_of_plasmon_and_onset": "across c", "lowest_plasmon_eV": 13.43, "interband_onset_eV": null, "reflectance_percent": {"450 nm": 57, "550 nm": 59, "633 nm": 59, "650 nm": 59}, "permittivity_at_633_nm": {"ε1": 10, "ε2": 35}, "dip_in_reflectance": {"wavelength_nm": 460, "reflectance_percent": 56}, "interband_ε2": {"0.5 eV": 45, "0.75 eV": 23, "1 eV": 28, "1.25 eV": 39, "1.5 eV": 33, "2 eV": 35, "3 eV": 28, "5 eV": 11}, "colour_CIELAB": {"L*": 81, "a*": -1, "b*": 2, "C*": 2}, "sunlight_absorbed_by_an_opaque_piece_percent": 40, "daylight_through_a_10_nm_film_percent": 13, "width_of_hyperbolic_range_eV": 0.0, "absorption_of_a_small_sphere_in_water_um2_per_um3": {"400 to 700 nm": 8.1, "700 to 1350 nm": 2.9}, "mean_interband_ε2_from_800_to_2500_nm": 32}, "ground_state": {"method": "r²SCAN", "program": "dft", "energy_above_hull_meV_per_atom": 32, "magnetic_order": "none"}, "notes_on_the_results": {"notes": ["The free electrons' plasma energy is 4.37 eV (5.0 across c and 2.8 along c). The plasmon is given for light polarised across c, where the crystal conducts best. That polarisation's ε₁ first rises through zero at 0.80 eV, but with an ε₂ of 28 that is too damped to count as a plasmon. The lowest zero that is sharp, or has little loss, is the plasmon at 13.43 eV.", "Up to 8 eV, the mean ε₂ of the transitions between bands has a local peak of 39 at 1.2 eV. For light polarised across c, the ε₂ of the transitions between bands is already over 1 at 0.3 eV, the lowest energy that is looked at, so no onset is given. A clear window, in which it stays under 1 just above the plasmon, is looked for only where the plasmon lies under 5 eV.", "At 633 nm, depending on the polarisation, it reflects 58% across c and 61% along c, a contrast of 3 points.", "The absorption of a small sphere of it in water has no strong, clear peak between 0.5 and 5 eV, but rises to 48 μm² per μm³ by 5 eV. The sphere's plasmon needs ε₁ near −3.5 and a small ε₂.", "From 0.46 eV to 0.80 eV, ε₁ is negative for one polarisation and positive for another. But to count as hyperbolic it has to be larger in size than ε₂ in both, and no such range is 0.05 eV wide. Within that stretch it comes nearest at 0.69 eV, where ε is −19 + 33i across c and 15 + 25i along c.", "The remaining notes are on the crystal's structure and ground state.", "The crystal lies 32 meV per atom above another structure of this formula, one built by analogy with a form of MgWRu₂, in space group Fm-3m."]}, "run_times": {"this_property": ["r²SCAN single point with independent-particle optics (4 atoms, 968 k-points, 484-point k-mesh for the optics, 63 bands, k·p interpolation between the k-points): 22 s on 4 vCPUs (AMD EPYC)."]}}